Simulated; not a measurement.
{"series": "on α-cristobalite SiO₂(101) with 4.9 single silanols per nm²: first SbL₃ binds at O–H and loses L as HL; and in this step Te(SiMe₃)₂ binds to the grafted group, whose L leaves with one SiMe₃", "what_changes": "the ligand L", "about": "These values are gathered from the members' own records, and the series may have further members that aren't given here. A pair of members is compared in the methods that have both. The methods disagree on it if two put it in opposite orders, each by more than any stated margin, and it's otherwise too close to tell if one is within that margin. Signs are counted likewise. A percentage is null where the mean size is within the margin. Agreement between methods doesn't show that they're right.", "quantities": [{"quantity": "the barrier from the lowest earlier minimum on the surface to the saddle, in eV", "methods_and_checks": ["Plane-wave PAW DFT on slabs in the DFT code, with no zero-point terms. A learned potential proposed the structures, r²SCAN+rVV10 converged them, and any other method is a single point on those. This sort of step hasn't been checked against measurements. Where 17 of our saddles' energies from the gas were set against experiments, mostly for small molecules on silicon and metals, r²SCAN+rVV10 was off by 0.38 eV on average (70% of their mean size), and too low in 16. On the same structures the error was 0.30 eV (55%) in rev-vdW-DF2, 0.28 eV (51%) in RPBE. RPBE has no dispersion term, so can put a state that dispersion binds, as it does a large adsorbed molecule, far too high. The methods' agreement is therefore also counted without it."], "members": [{"member": "Cl", "r²SCAN+rVV10": 0.92, "HSE06-D3(BJ)": 0.87, "rev-vdW-DF2": 0.82, "RPBE": 0.95, "ωB97M-V": 1.01}, {"member": "OEt", "note": "Its own record lists a doubt.", "r²SCAN+rVV10": 0.87, "HSE06-D3(BJ)": 0.93, "rev-vdW-DF2": 0.88, "RPBE": 1.27, "ωB97M-V": 0.95}], "agreement": {"margin": 0.03, "all methods but RPBE": {"on_each_member's_sign": {"agree": 2, "disagree": 0}, "on_each_pair's_order": {"agree": 0, "disagree": 1}}, "all methods": {"on_each_member's_sign": {"agree": 2, "disagree": 0}, "on_each_pair's_order": {"agree": 0, "disagree": 1}}, "HSE06-D3(BJ) against r²SCAN+rVV10": {"on_each_member's_sign": {"agree": 2, "disagree": 0}, "on_each_pair's_order": {"agree": 0, "disagree": 1}, "mean_difference": 0.005, "mean_absolute_difference_as_percent_of_the_mean_size": 6.1, "mean_absolute_difference_in_changes_between_members_as_percent_of_their_mean_size": 220.0}, "rev-vdW-DF2 against r²SCAN+rVV10": {"on_each_member's_sign": {"agree": 2, "disagree": 0}, "on_each_pair's_order": {"agree": 0, "disagree": 1}, "mean_difference": -0.045, "mean_absolute_difference_as_percent_of_the_mean_size": 6.1, "mean_absolute_difference_in_changes_between_members_as_percent_of_their_mean_size": 220.0}, "ωB97M-V against r²SCAN+rVV10": {"on_each_member's_sign": {"agree": 2, "disagree": 0}, "on_each_pair's_order": {"agree": 1, "disagree": 0}, "mean_difference": 0.085, "mean_absolute_difference_as_percent_of_the_mean_size": 9.5, "mean_absolute_difference_in_changes_between_members_as_percent_of_their_mean_size": 20.0}, "RPBE against r²SCAN+rVV10": {"on_each_member's_sign": {"agree": 2, "disagree": 0}, "on_each_pair's_order": {"agree": 0, "disagree": 1}, "mean_difference": 0.215, "mean_absolute_difference_as_percent_of_the_mean_size": 24.0, "mean_absolute_difference_in_changes_between_members_as_percent_of_their_mean_size": 740.0}}}, {"quantity": "the largest rise on the whole way from the reactants to the products, any desorption included, in eV", "methods_and_checks": ["Plane-wave PAW DFT on slabs in the DFT code, with no zero-point terms. A learned potential proposed the structures, r²SCAN+rVV10 converged them, and any other method is a single point on those. This sort of step hasn't been checked against measurements. Where 17 of our saddles' energies from the gas were set against experiments, mostly for small molecules on silicon and metals, r²SCAN+rVV10 was off by 0.38 eV on average (70% of their mean size), and too low in 16. On the same structures the error was 0.30 eV (55%) in rev-vdW-DF2, 0.28 eV (51%) in RPBE. RPBE has no dispersion term, so can put a state that dispersion binds, as it does a large adsorbed molecule, far too high. The methods' agreement is therefore also counted without it."], "members": [{"member": "Cl", "r²SCAN+rVV10": 0.92, "HSE06-D3(BJ)": 0.87, "rev-vdW-DF2": 0.82, "RPBE": 1.26, "ωB97M-V": 1.01}, {"member": "OEt", "note": "Its own record lists a doubt.", "r²SCAN+rVV10": 0.87, "HSE06-D3(BJ)": 0.93, "rev-vdW-DF2": 0.88, "RPBE": 1.68, "ωB97M-V": 0.95}], "agreement": {"margin": 0.03, "all methods but RPBE": {"on_each_member's_sign": {"agree": 2, "disagree": 0}, "on_each_pair's_order": {"agree": 0, "disagree": 1}}, "all methods": {"on_each_member's_sign": {"agree": 2, "disagree": 0}, "on_each_pair's_order": {"agree": 0, "disagree": 1}}, "HSE06-D3(BJ) against r²SCAN+rVV10": {"on_each_member's_sign": {"agree": 2, "disagree": 0}, "on_each_pair's_order": {"agree": 0, "disagree": 1}, "mean_difference": 0.005, "mean_absolute_difference_as_percent_of_the_mean_size": 6.1, "mean_absolute_difference_in_changes_between_members_as_percent_of_their_mean_size": 220.0}, "rev-vdW-DF2 against r²SCAN+rVV10": {"on_each_member's_sign": {"agree": 2, "disagree": 0}, "on_each_pair's_order": {"agree": 0, "disagree": 1}, "mean_difference": -0.045, "mean_absolute_difference_as_percent_of_the_mean_size": 6.1, "mean_absolute_difference_in_changes_between_members_as_percent_of_their_mean_size": 220.0}, "ωB97M-V against r²SCAN+rVV10": {"on_each_member's_sign": {"agree": 2, "disagree": 0}, "on_each_pair's_order": {"agree": 1, "disagree": 0}, "mean_difference": 0.085, "mean_absolute_difference_as_percent_of_the_mean_size": 9.5, "mean_absolute_difference_in_changes_between_members_as_percent_of_their_mean_size": 20.0}, "RPBE against r²SCAN+rVV10": {"on_each_member's_sign": {"agree": 2, "disagree": 0}, "on_each_pair's_order": {"agree": 0, "disagree": 1}, "mean_difference": 0.575, "mean_absolute_difference_as_percent_of_the_mean_size": 64.2, "mean_absolute_difference_in_changes_between_members_as_percent_of_their_mean_size": 940.0}}}, {"quantity": "the saddle's energy from the gas, in eV", "methods_and_checks": ["Plane-wave PAW DFT on slabs in the DFT code, with no zero-point terms. A learned potential proposed the structures, r²SCAN+rVV10 converged them, and any other method is a single point on those. This sort of step hasn't been checked against measurements. Where 17 of our saddles' energies from the gas were set against experiments, mostly for small molecules on silicon and metals, r²SCAN+rVV10 was off by 0.38 eV on average (70% of their mean size), and too low in 16. On the same structures the error was 0.30 eV (55%) in rev-vdW-DF2, 0.28 eV (51%) in RPBE. RPBE has no dispersion term, so can put a state that dispersion binds, as it does a large adsorbed molecule, far too high. The methods' agreement is therefore also counted without it."], "members": [{"member": "Cl", "r²SCAN+rVV10": -0.09, "HSE06-D3(BJ)": -0.33, "rev-vdW-DF2": -0.12, "RPBE": 1.26, "ωB97M-V": -0.05}, {"member": "OEt", "note": "Its own record lists a doubt.", "r²SCAN+rVV10": 0.09, "HSE06-D3(BJ)": 0.0, "rev-vdW-DF2": 0.14, "RPBE": 1.68, "ωB97M-V": 0.1}], "agreement": {"margin": 0.03, "all methods but RPBE": {"on_each_member's_sign": {"agree": 1, "disagree": 0, "too_close_to_tell": 1}, "on_each_pair's_order": {"agree": 1, "disagree": 0}}, "all methods": {"on_each_member's_sign": {"agree": 0, "disagree": 1, "too_close_to_tell": 1}, "on_each_pair's_order": {"agree": 1, "disagree": 0}}, "HSE06-D3(BJ) against r²SCAN+rVV10": {"on_each_member's_sign": {"agree": 1, "disagree": 0, "too_close_to_tell": 1}, "on_each_pair's_order": {"agree": 1, "disagree": 0}, "mean_difference": -0.165, "mean_absolute_difference_as_percent_of_the_mean_size": 183.3, "mean_absolute_difference_in_changes_between_members_as_percent_of_their_mean_size": 83.3}, "rev-vdW-DF2 against r²SCAN+rVV10": {"on_each_member's_sign": {"agree": 2, "disagree": 0}, "on_each_pair's_order": {"agree": 1, "disagree": 0}, "mean_difference": 0.01, "mean_absolute_difference_as_percent_of_the_mean_size": 44.4, "mean_absolute_difference_in_changes_between_members_as_percent_of_their_mean_size": 44.4}, "ωB97M-V against r²SCAN+rVV10": {"on_each_member's_sign": {"agree": 2, "disagree": 0}, "on_each_pair's_order": {"agree": 1, "disagree": 0}, "mean_difference": 0.025, "mean_absolute_difference_as_percent_of_the_mean_size": 27.8, "mean_absolute_difference_in_changes_between_members_as_percent_of_their_mean_size": 16.7}, "RPBE against r²SCAN+rVV10": {"on_each_member's_sign": {"agree": 1, "disagree": 1}, "on_each_pair's_order": {"agree": 1, "disagree": 0}, "mean_difference": 1.47, "mean_absolute_difference_as_percent_of_the_mean_size": 1633.3, "mean_absolute_difference_in_changes_between_members_as_percent_of_their_mean_size": 133.3}}}, {"quantity": "the adsorption energy, in eV", "methods_and_checks": ["Plane-wave PAW DFT on slabs in the DFT code, with no zero-point terms. A learned potential proposed the structures, r²SCAN+rVV10 converged them, and any other method is a single point on those. This sort of step hasn't been checked against measurements. Where 17 of our saddles' energies from the gas were set against experiments, mostly for small molecules on silicon and metals, r²SCAN+rVV10 was off by 0.38 eV on average (70% of their mean size), and too low in 16. On the same structures the error was 0.30 eV (55%) in rev-vdW-DF2, 0.28 eV (51%) in RPBE. RPBE has no dispersion term, so can put a state that dispersion binds, as it does a large adsorbed molecule, far too high. The methods' agreement is therefore also counted without it."], "members": [{"member": "Cl", "r²SCAN+rVV10": -1.01, "HSE06-D3(BJ)": -1.2, "rev-vdW-DF2": -0.94, "RPBE": 0.31, "ωB97M-V": -1.06}, {"member": "OEt", "note": "Its own record lists a doubt.", "r²SCAN+rVV10": -0.78, "HSE06-D3(BJ)": -0.93, "rev-vdW-DF2": -0.74, "RPBE": 0.4, "ωB97M-V": -0.85}], "agreement": {"margin": 0.03, "all methods but RPBE": {"on_each_member's_sign": {"agree": 2, "disagree": 0}, "on_each_pair's_order": {"agree": 1, "disagree": 0}}, "all methods": {"on_each_member's_sign": {"agree": 0, "disagree": 2}, "on_each_pair's_order": {"agree": 1, "disagree": 0}}, "HSE06-D3(BJ) against r²SCAN+rVV10": {"on_each_member's_sign": {"agree": 2, "disagree": 0}, "on_each_pair's_order": {"agree": 1, "disagree": 0}, "mean_difference": -0.17, "mean_absolute_difference_as_percent_of_the_mean_size": 19.0, "mean_absolute_difference_in_changes_between_members_as_percent_of_their_mean_size": 17.4}, "rev-vdW-DF2 against r²SCAN+rVV10": {"on_each_member's_sign": {"agree": 2, "disagree": 0}, "on_each_pair's_order": {"agree": 1, "disagree": 0}, "mean_difference": 0.055, "mean_absolute_difference_as_percent_of_the_mean_size": 6.1, "mean_absolute_difference_in_changes_between_members_as_percent_of_their_mean_size": 13.0}, "ωB97M-V against r²SCAN+rVV10": {"on_each_member's_sign": {"agree": 2, "disagree": 0}, "on_each_pair's_order": {"agree": 1, "disagree": 0}, "mean_difference": -0.06, "mean_absolute_difference_as_percent_of_the_mean_size": 6.7, "mean_absolute_difference_in_changes_between_members_as_percent_of_their_mean_size": 8.7}, "RPBE against r²SCAN+rVV10": {"on_each_member's_sign": {"agree": 0, "disagree": 2}, "on_each_pair's_order": {"agree": 1, "disagree": 0}, "mean_difference": 1.25, "mean_absolute_difference_as_percent_of_the_mean_size": 139.7, "mean_absolute_difference_in_changes_between_members_as_percent_of_their_mean_size": 60.9}}}, {"quantity": "the reaction energy, in eV", "methods_and_checks": ["Plane-wave PAW DFT on slabs in the DFT code, with no zero-point terms. A learned potential proposed the structures, r²SCAN+rVV10 converged them, and any other method is a single point on those. This sort of step hasn't been checked against measurements. Where 17 of our saddles' energies from the gas were set against experiments, mostly for small molecules on silicon and metals, r²SCAN+rVV10 was off by 0.38 eV on average (70% of their mean size), and too low in 16. On the same structures the error was 0.30 eV (55%) in rev-vdW-DF2, 0.28 eV (51%) in RPBE. RPBE has no dispersion term, so can put a state that dispersion binds, as it does a large adsorbed molecule, far too high. The methods' agreement is therefore also counted without it."], "members": [{"member": "Cl", "r²SCAN+rVV10": -0.79, "HSE06-D3(BJ)": -0.89, "rev-vdW-DF2": -0.76, "RPBE": -0.31, "ωB97M-V": -0.8}, {"member": "OEt", "note": "Its own record lists a doubt.", "r²SCAN+rVV10": -0.89, "HSE06-D3(BJ)": -0.96, "rev-vdW-DF2": -0.84, "RPBE": -0.65, "ωB97M-V": -0.87}], "agreement": {"margin": 0.03, "all methods but RPBE": {"on_each_member's_sign": {"agree": 2, "disagree": 0}, "on_each_pair's_order": {"agree": 1, "disagree": 0}}, "all methods": {"on_each_member's_sign": {"agree": 2, "disagree": 0}, "on_each_pair's_order": {"agree": 1, "disagree": 0}}, "HSE06-D3(BJ) against r²SCAN+rVV10": {"on_each_member's_sign": {"agree": 2, "disagree": 0}, "on_each_pair's_order": {"agree": 1, "disagree": 0}, "mean_difference": -0.085, "mean_absolute_difference_as_percent_of_the_mean_size": 10.1, "mean_absolute_difference_in_changes_between_members_as_percent_of_their_mean_size": 30.0}, "rev-vdW-DF2 against r²SCAN+rVV10": {"on_each_member's_sign": {"agree": 2, "disagree": 0}, "on_each_pair's_order": {"agree": 1, "disagree": 0}, "mean_difference": 0.04, "mean_absolute_difference_as_percent_of_the_mean_size": 4.8, "mean_absolute_difference_in_changes_between_members_as_percent_of_their_mean_size": 20.0}, "ωB97M-V against r²SCAN+rVV10": {"on_each_member's_sign": {"agree": 2, "disagree": 0}, "on_each_pair's_order": {"agree": 1, "disagree": 0}, "mean_difference": 0.005, "mean_absolute_difference_as_percent_of_the_mean_size": 1.8, "mean_absolute_difference_in_changes_between_members_as_percent_of_their_mean_size": 30.0}, "RPBE against r²SCAN+rVV10": {"on_each_member's_sign": {"agree": 2, "disagree": 0}, "on_each_pair's_order": {"agree": 1, "disagree": 0}, "mean_difference": 0.36, "mean_absolute_difference_as_percent_of_the_mean_size": 42.9, "mean_absolute_difference_in_changes_between_members_as_percent_of_their_mean_size": 240.0}}}]}